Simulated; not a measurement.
{"step": "Rh(C2H5)(CO)2* + H* → Rh(CO)2* + C2H6*", "face": "Rh(111)", "about": "Part of a network of reactions for the thermal atomic layer deposition of Rh on itself. The slab was cut from the crystal at rev-vdW-DF2's lattice (a = 3.811 Å), and is 6.6 Å thick, with its lowest 50% of atoms held. In rev-vdW-DF2's tests of this slab with Cl, CO and an adatom, a finer k-mesh than the energies' moved an energy of adsorption by up to 0.01 eV (0.6%), a wider cell (where the site was the same) by 0.04 eV (2.1%), and more held layers by 0.06 eV (3.0%), where the percentages are of those energies' mean size. The clean slab has no moment in rev-vdW-DF2, but r²SCAN+rVV10 has a magnetic state that is 3 meV an atom lower, which isn't used.", "method": "Plane-wave PAW DFT in our DFT code. rev-vdW-DF2 made the structures and vibrations, from starts that learned potentials proposed, and r²SCAN+rVV10, optB88-vdW and RPBE are single points on those structures. optB88-vdW is close kin to rev-vdW-DF2, so their agreement shows little, and RPBE has no dispersion, so it binds large fragments too weakly. A star marks what is adsorbed. Each fragment is alone in its cell on a clean face, where a film that grows is crowded and rough. Energies are electronic, with no zero-point energy unless they say so. The slab is Rh64, with its lowest 32 atoms held, in a cell of 1.01 nm² by 25 Å, with a dipole correction. Its k-mesh is 2×2 shifted for structures and 3×3 shifted for energies, which are extrapolated from a Gaussian smearing of 0.2 eV. Each energy had a search for lower electronic states. rev-vdW-DF2's also tested for a magnet, and the other methods have spin only where it found one. Wavenumbers are with the slab held still, so by the reduced mass the stretch of a bond to one of its atoms is too low, by up to about half where that atom is much the lighter. Reactants and products are each at their lowest found, and apart, from runs that aren't among those timed here. Atoms count as bonded within 1.22 times the sum of their covalent radii plus 0.1 Å, and hollows of different stacking aren't told apart.", "search": "The learned potential PET-MAD began 18 scans and 40 guesses with the bonds half made, and refined the lowest, which it also tried at 24 other places. Another learned potential climbed from 32 copies of the lowest tops. DFT tried 2 of the lowest paths, and a lower one may exist. Moves between sites and conformers are taken to be faster than the step. One calculator jumped between all these structures, which is the likely cause of any warning on its trajectory's energy.", "known_errors": ["Against 15 barriers of small molecules on Ru, Rh, Ir and NiAl, derived from measurements (three are those of functionals that match molecular beams, one of them RPBE), the mean absolute error was 0.41 eV (46% of the mean size) in rev-vdW-DF2, 0.50 (55%) in r²SCAN+rVV10, 0.35 (39%) in optB88-vdW and 0.16 (18%) in RPBE. On average rev-vdW-DF2 put the 7 from the gas 0.56 eV (77%) too low, the 5 splittings on the surface 0.29 eV (31%) too low and the 3 recombinations 0.28 eV (22%) too high. In rev-vdW-DF2, 29 differences between them of over 0.2 eV (0.87 on average) were 58% off, and 86% had the right sign. So rev-vdW-DF2 missed our pass mark (0.2 eV and 25%, with differences under 50% off and 85% right in sign). RPBE met it. Trends between faces are barely tested. No measured case had a halogen, a precursor or a large ligand, or was on Mo or a silicide.", "In all 26 whole reactions that were checked against tabulated enthalpies (of metal halides, carbonyls and RuO₄), all four methods put the way from the gaseous precursor to the film too far uphill, by a mean 1.6 to 1.9 eV a molecule (47% to 57% of the mean size). Their spread doesn't show this error, and how it's shared among the steps is unknown.", "A random 162 steps were searched again on PET-MAD alone, about three times as hard and from another seed. In rev-vdW-DF2 its top was over 0.1 eV lower (about 14% of a typical barrier) in 24, and that much higher in 11. Only 10 of the lower ones were converged saddles that lead to the products, and those were at most 0.5 eV lower.", "As a test of the program alone, VASP made r²SCAN+rVV10 single points on the same structures for 1099 steps of smaller fragments without spin. Its barriers differed from our DFT code's by a mean 0.004 eV (0.6% of their mean size), and by at most 0.03."], "outcome": "The top is a saddle that was converged on DFT's forces, with a negative curvature along its mode. DFT relaxations from its two sides gave the structures before and after it. Those could stop at 0.05 eV/Å, so either may be a shelf and no true minimum.", "top_above_the_reactants_eV": {"rev-vdW-DF2": 1.16, "r²SCAN+rVV10": 1.38, "optB88-vdW": 1.03, "RPBE": 0.77, "range": "0.61 eV, 56% of their mean size (0.35 eV without RPBE)"}, "reaction_energy_eV": {"rev-vdW-DF2": 0.14, "r²SCAN+rVV10": 0.23, "optB88-vdW": 0.02, "RPBE": -0.14, "range": "0.37 eV, 279% of their mean size (0.21 eV without RPBE)", "signs": "differ, but only by RPBE's"}, "rates": {"about": "By transition-state theory, at kT/h over the highest in free energy of the top and the two sides, with no tunnelling, diffusion or count of equivalent paths. Where two fragments meet, a constant is per site, and is to be multiplied by both coverages. The adsorbate's atoms vibrate harmonically on a rigid slab, with imaginary modes and those under 50 cm⁻¹ raised to that, which understates the entropy of what is loosely bound.", "°C": [200, 300, 400], "forward": {"rev-vdW-DF2_zero_point_change_to_the_top_eV": -0.02, "rev-vdW-DF2_prefactor_over_the_top_at_300_°C_per_s": "3.2e+14", "log10_rate_constant_per_s": {"rev-vdW-DF2": [2.2, 4.5, 6.1], "r²SCAN+rVV10": [-0.1, 2.5, 4.4], "optB88-vdW": [3.6, 5.6, 7.0], "RPBE": [6.3, 7.9, 8.9], "range": [6.4, 5.4, 4.5], "range_without_RPBE": [3.7, 3.1, 2.6]}}, "backward": {"rev-vdW-DF2_zero_point_change_to_the_top_eV": -0.12, "rev-vdW-DF2_prefactor_over_the_top_at_300_°C_per_s": "3.6e+12", "log10_rate_constant_per_s": {"rev-vdW-DF2": [3.0, 4.7, 5.9], "r²SCAN+rVV10": [1.6, 3.5, 4.9], "optB88-vdW": [3.0, 4.7, 5.9], "RPBE": [4.1, 5.6, 6.7], "range": [2.5, 2.1, 1.8], "range_without_RPBE": [1.4, 1.2, 1.0]}}}, "in_rev-vdW-DF2": {"apart": {"Rh(C2H5)(CO)2*": "Rh to 3 Rh; C to 1 Rh; C to 3 Rh", "H*": "H to 3 Rh", "Rh(CO)2*": "Rh to 3 Rh; C to 1 Rh; C to 3 Rh", "C2H6*": "no bond to the slab"}, "along_the_path": {"before": {"eV_against_the_top_on_the_structures_mesh": -0.56, "parting_Rh1–C2_Å": 2.12, "forming_C2–H13_Å": 2.59, "bonded": "Rh to 3 Rh; C to 1 Rh; H to 1 Rh"}, "top": {"eV_against_the_top_on_the_structures_mesh": 0.0, "parting_Rh1–C2_Å": 2.27, "forming_C2–H13_Å": 1.53, "bonded": "Rh to 3 Rh; C to 1 Rh; H to 1 Rh"}, "after": {"eV_against_the_top_on_the_structures_mesh": -0.66, "parting_Rh1–C2_Å": 3.14, "forming_C2–H13_Å": 1.13, "bonded": "Rh to 3 Rh; C to 1 Rh"}}, "at_the_top": {"bonds_to_the_slab_Å": {"Rh1–Rh(s)": [2.58, 2.66, 2.74], "C9–Rh(s)": [1.94], "H13–Rh(s)": [1.89]}, "own_bonds_Å": {"Rh1–C2": 2.27, "C2–C5": 1.51, "Rh1–C9": 2.05, "C9–O10": 1.18, "Rh1–C11": 1.89, "C11–O12": 1.15, "Rh1–H13": 1.78}, "bader_charge_e": -0.06, "bader_charges_e": {"Rh1": 0.35, "C2": -0.15, "C5": 0.03, "C9": 0.84, "O10": -1.09, "C11": 0.95, "O12": -1.11}, "work_function_eV": {"clean": 5.43, "with_it": 5.16}, "d_band_centre_of_the_bonded_atoms_when_clean_eV": -1.77, "largest_move_of_a_slab_atom_Å": 0.17, "wavenumbers_cm-1": "922i 19 37 51 53 75 80 89 155 160 193 222 236 367 381 387 399 404 445 463 599 692 870 960 1033 1129 1180 1355 1375 1418 1423 1500 1810 1987 2864 2941 2951 2987 3020", "structure_Å": "Rh1 0.00 0.00 2.19; C2 0.61 1.85 3.34; H3 0.18 2.85 3.17; H4 0.06 1.43 4.20; C5 2.11 1.91 3.51; H6 2.38 2.69 4.24; H7 2.54 0.96 3.84; H8 2.61 2.19 2.56; C9 -1.90 -0.77 2.10; O10 -2.63 -0.96 3.00; C11 0.74 -1.28 3.37; O12 1.24 -2.09 4.02; H13 0.13 1.75 1.89; Rh(s) -1.67 -0.82 0.17; Rh(s) 1.10 -0.83 0.00; Rh(s) -0.29 1.58 0.06"}}, "doubts": ["Some of these results are doubtful; see the notes after them."], "notes_on_the_results": {"doubts": ["Rh(C2H5)(CO)2* has a ligand that touches its Rh only by another atom than the usual C, which is 2.68 Å away.", "Rh(CO)2* has a ligand that touches its Rh only by another atom than the usual C, which is 2.59 Å away."]}, "run_times": ["a search for a fragment's poses with the learned potential PET-MAD (76 atoms): 1,103 s on 16 vCPUs (Intel Xeon).", "a search for a step's saddles with the learned potential PET-MAD (77 atoms): 1,433 s on 16 vCPUs (Intel Xeon).", "rev-vdW-DF2 search for a saddle and its ends in our DFT code, with the learned potential PET-MAD choosing the steps (77 atoms): 1,898 s on 16 vCPUs (AMD EPYC).", "rev-vdW-DF2 relaxation of a slab in our DFT code (64 atoms): 27 s on 16 vCPUs (AMD EPYC).", "rev-vdW-DF2 single point on a slab in our DFT code, with a search for lower electronic states, 3 runs (64 to 77 atoms): 18 to 293 s each on 16 vCPUs (AMD EPYC).", "r²SCAN+rVV10 single point on a slab in our DFT code, with a search for lower electronic states, 2 runs (64 to 77 atoms): 101 to 413 s each on 16 vCPUs (AMD EPYC, Intel Xeon).", "optB88-vdW single point on a slab in our DFT code, with a search for lower electronic states, 2 runs (64 to 77 atoms): 40 to 53 s each on 16 vCPUs (AMD EPYC, Intel Xeon).", "RPBE single point on a slab in our DFT code, with a search for lower electronic states, 2 runs (64 to 77 atoms): 29 to 85 s each on 16 vCPUs (AMD EPYC, Intel Xeon).", "searches for saddles and their ends with a learned potential, and not DFT (77 atoms): 11 s on one shared H100.", "rev-vdW-DF2 force constants of an adsorbate by finite differences in our DFT code, 3 runs (77 atoms): 413 to 637 s each on 16 vCPUs (AMD EPYC, Intel Xeon)."]}